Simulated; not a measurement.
{"formula": "ScZr2Co2", "space_group": "P4/mbm", "property": "Bader charges", "method": {"name": "r²SCAN, with Bader's analysis of the density", "program": "our DFT code", "known_error": "In our tests on over 100 crystals, our DFT code's and VASP's mean charges of an element differed by 0.01 e in the median, and by about 0.3 e at most, in perchlorates, where our DFT code's match a calculation with all the electrons."}, "notes": ["A Bader charge is not an oxidation state: in a salt it's usually smaller, and in an alloy it also counts how the atoms share the space.", "Our own script averages the atoms' charges, and gives any maximum of the density on a bond between two like atoms of a non-metal or metalloid to those atoms.", "Electrons between the atoms, as in an electride, count as an atom's unless the density has a maximum there.", "The remaining notes are on the crystal's structure and ground state.", "r²SCAN puts the magnetic metals Cr, Fe and Co too low in energy beside many of their compounds, so one that has been made can seem unstable, most of all where that element is among its competing phases.", "r²SCAN can give a metal moments that are too large, or that the real one lacks, and can choose the wrong order."], "values": {"mean_charges_e": {"Sc": 1.18, "Zr": 1.12, "Co": -1.72}, "mean_basin_volumes_Å3": {"Sc": 13.7, "Zr": 16.3, "Co": 21.2}}, "structure": {"cell": {"a": 7.36, "c": 3.277}, "sites": [["Sc", "2a", 0, 0, 0], ["Zr", "4h", 0.1617, 0.6617, 0.5], ["Co", "4g", 0.3687, 0.8687, 0]], "relaxed_in": "r²SCAN", "starting_structure": "a calculated one from the Alexandria database"}, "ground_state": {"method": "r²SCAN", "program": "our DFT code", "energy_above_hull_meV_per_atom": 128, "magnetic_order": "antiferromagnetic"}, "run_times": {"this_property": ["Our DFT code, r²SCAN single point with Bader charges (10 atoms, 500 k-points, spin-polarised): 47 s on 16 vCPUs (AMD EPYC)."]}}